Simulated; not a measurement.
{"formula": "Rb2KPbCl6", "space_group": "P2_1/c", "property": "relaxed structure and formation energy", "method": {"name": "r²SCAN+rVV10", "program": "dft"}, "notes": ["A learned potential took the relaxation's first steps, and DFT finished it. No distortion of lower symmetry was looked for, except any that an order of spins or orbitals brings, so the crystal may be unstable against one.", "The values with spin–orbit coupling rest on a further run, with no atom moved and the spins started along c. All the others leave it out. In our tests on four compounds of Pb, formation energies lay 0.12 eV per atom below measured enthalpies on average without the coupling, and 0.03 below with it.", "The hull is built from a list of measured and predicted phases of these elements, in the same method. Most of those were relaxed by a learned potential and then loosely by DFT, which in a few left the potential's cell as it was.", "Without spin–orbit coupling, which lowers free atoms of Tl, Pb, Bi and Po, the cohesive energy is too high.", "A label such as Cl1 counts that element's sites, in the structure's order.", "The formation energy is relative to bcc Rb, bcc K, fcc Pb and Cl₂ molecules.", "Our list of phases has no other structure of this formula, so none was compared.", "Its gap is called direct or indirect in the zone of the magnetic cell, which is twice as large as the crystal's primitive cell and folds its bands.", "r²SCAN+rVV10 can choose the wrong magnetic order, or give one to a crystal that really has none."], "caution": "Some of these results are doubtful; see the notes after them.", "structure": {"cell": {"a": 7.395, "b": 8.079, "c": 13.013, "beta": 123.77}, "sites": [["Rb", "4e", 0.218, 0.0838, 0.7504], ["K", "2a", 0, 0, 0], ["Pb", "2d", 0.5, 0, 0.5], ["Cl", "4e", 0.148, 0.1756, 0.4494], ["Cl", "4e", 0.2734, 0.7123, 0.4415], ["Cl", "4e", 0.3767, 0.0358, 0.264]], "relaxed_in": "r²SCAN+rVV10", "before_relaxation": {"source": "a calculated one from the Alexandria database", "space_group": "P2_1/c", "cell": {"a": 7.744, "b": 8.173, "c": 13.514, "beta": 124.75}, "sites": [["Rb", "4e", 0.2237, 0.0709, 0.7481], ["K", "2a", 0, 0, 0], ["Pb", "2d", 0.5, 0, 0.5], ["Cl", "4e", 0.1612, 0.1843, 0.447], ["Cl", "4e", 0.2599, 0.7203, 0.4366], ["Cl", "4e", 0.3798, 0.0418, 0.2676]]}}, "values": {"formation_energy_eV_per_atom": -1.826, "energy_above_hull_meV_per_atom": 52, "cohesive_energy_eV_per_atom": 3.18, "band_gap_eV": 0.36, "gap_is_direct": false, "least_direct_gap_eV": 0.39, "density_g_per_cm3": 3.24, "volume_Å3_per_atom": 32.31, "magnetic_order": "antiferromagnetic", "kind_of_order_is_decided_in_this_method": false, "net_moment_μB_per_formula_unit": 0.0, "formation_energy_with_spin_orbit_eV_per_atom": -1.798, "band_gap_with_spin_orbit_eV": 0.36, "dimensions_of_bonding": 3, "is_polar": false, "nearest_neighbours_Å": {"Pb–Cl": 2.69, "K–Cl": 3.0, "Rb–Cl": 3.25}, "neighbours": {"Rb": "8 Cl at 3.25 to 3.81 Å [1 more Cl at 4.40 Å]", "K": "6 Cl (2 at 3.00 and 4 at 3.05 Å) [KCl₆ octahedron, angles 86 to 94°]", "Pb": "6 Cl (2 at 2.69, 2 at 2.71 and 2 at 2.72 Å) [PbCl₆ octahedron]", "Cl1": "1 Pb at 2.71 Å, 1 K at 3.05 Å and 3 Rb (1 at 3.26, 1 at 3.50 and 1 at 3.73 Å)", "Cl2": "1 Pb at 2.72 Å, 1 K at 3.05 Å and 3 Rb (1 at 3.31, 1 at 3.47 and 1 at 3.81 Å)", "Cl3": "1 Pb at 2.69 Å, 1 K at 3.00 Å and 2 Rb at 3.25 and 3.26 Å"}, "lowest_mixture_of_other_formulas": [{"formula": "Rb2PbCl6", "space_group": "Fm-3m", "share_of_atoms": 0.45, "formation_energy_eV_per_atom": -1.634, "structure_is_from": "the Materials Project"}, {"formula": "Rb3PbCl5", "space_group": "Pnma", "share_of_atoms": 0.3, "formation_energy_eV_per_atom": -2.031, "structure_is_from": "the Materials Project"}, {"formula": "K3PbCl5", "space_group": "Pnma", "share_of_atoms": 0.15, "formation_energy_eV_per_atom": -2.026, "structure_is_by_analogy": true}, {"formula": "KCl", "space_group": "Fm-3m", "share_of_atoms": 0.1, "formation_energy_eV_per_atom": -2.288, "structure_is_from": "the Materials Project"}], "energy_above_that_mixture_meV_per_atom": 52}, "notes_on_the_results": {"notes": ["The magnetic order is undecided, since the lowest states are too close to rank with confidence. The spins lie 7.4 Å or more apart and hardly couple, so they would be paramagnetic at all but the lowest temperatures.", "The gap depends on the order: in r²SCAN+rVV10 and on the same k-points, another state, with a net moment of 1.0 μB per formula unit, has a gap that is 0.19 eV narrower.", "Spin–orbit coupling changes the gap by at most a third, and on average narrows the direct gaps by under a third of the least one, so the bands are taken not to be inverted by it. Its band edges weren't searched for again with spin–orbit coupling, so its gap with that may be too wide.", "In r²SCAN+rVV10, a gap as narrow as this crystal's is often half the real one, or less.", "By the formula's charges, its Pb has a partly filled s shell, so in the real crystal those ions may split into two valences, and have no moments. In our tests the lowest forms of BaBiO₃, SrBiO₃ and BiO₂ had two Bi sites and no moments."], "on_the_method": {"known_error": "On compounds with a large volume per atom in our tests, it missed measured formation enthalpies by 0.06 eV per atom and volumes by 1.7% on average. Its competing phases and elements may have used any of our builds. Put on one zero, their energies agreed within 0.13 meV per atom in nine of ten, but about one magnetic run in fifty ended in another state."}}, "run_times": {"relaxation_and_ground_state": ["The learned potential PET-MAD, first guess at the structure, which DFT may not use (20 atoms): 12 s on 4 vCPUs (AMD EPYC).", "r²SCAN+rVV10 single point, 13 runs (spin-polarised): from 9 s (40 atoms, 12 k-points, light settings) to 51 s (40 atoms, 32 k-points) on 16 vCPUs, summing to 3.5 min.", "r²SCAN+rVV10 single point (20 atoms, 24 k-points, light settings): 26 s on 4 vCPUs (Intel Xeon).", "r²SCAN+rVV10 relaxation (20 atoms, 36 k-points, spin-polarised, 5 steps): 22 s on 16 vCPUs (Intel Xeon).", "r²SCAN+rVV10 single point with band energies, 3 runs (40 atoms, spin-polarised): from 22 s (12 k-points, bands at 13 k-points) to 3.0 min (32 k-points, bands at 53 k-points) on 16 vCPUs, summing to 5.3 min.", "r²SCAN+rVV10+SOC single point with band energies (40 atoms, 12 k-points, bands at 13 k-points): 4.2 min on 16 vCPUs (Intel Xeon).", "Together these used 3.6 vCPU-hours."]}}